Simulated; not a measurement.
{"formula": "La6AlGe2", "space_group": "Immm", "property": "magnetic ground state among collinear orders", "method": {"name": "r²SCAN", "program": "dft", "known_error": "On metals with no moment on V to Ni or in an f shell in our tests, it told rightly whether a magnet has a net moment or is an antiferromagnet in 4 of 7, gave moments to 7 of 18 that have no magnetic order, and made weak magnets' moments several times too large. Its competing phases and elements may have used any of our builds. Put on one zero, their energies agreed within 0.13 meV per atom in nine of ten, but about one magnetic run in fifty ended in another state."}, "notes": ["The moments are spins alone, and a site's is that within a sphere whose radius is about 0.4 of its atom's shortest bond.", "A label such as La1 counts that element's sites, in the structure's order.", "The polarisation is averaged over about 0.1 eV."], "caution": "Some of these results are doubtful; see the notes after them.", "values": {"magnetic_order": "ferromagnetic", "kind_of_order_is_decided_in_this_method": false, "net_moment_μB_per_formula_unit": 0.56, "magnetisation_T": 0.023, "site_moments_μB": {"La1": 0.05, "La3": 0.06}, "spin_polarisation_at_fermi_level_percent": 5, "list_of_orders": [{"order": "parallel spins", "energy_meV_per_magnetic_atom": 0}, {"order": "no moments", "energy_meV_per_magnetic_atom": 4.8}]}, "structure": {"cell": {"a": 10.027, "b": 10.543, "c": 10.639}, "sites": [["La", "8l", 0, 0.1974, 0.2532], ["La", "8m", 0.2902, 0, 0.3284], ["La", "8n", 0.2688, 0.1767, 0], ["Al", "2a", 0, 0, 0], ["Al", "2c", 0.5, 0.5, 0], ["Ge", "4g", 0, 0.3587, 0], ["Ge", "4j", 0.5, 0, 0.117]], "relaxed_in": "r²SCAN", "starting_structure": "a calculated one from the Alexandria database"}, "ground_state": {"method": "r²SCAN", "program": "dft", "energy_above_hull_meV_per_atom": 59}, "notes_on_the_results": {"notes": ["By their coarse meshes of k-points, the list's energies can be several meV off.", "The magnetic order is undecided, since the lowest states are too close to rank with confidence. One of them has no moments, and the values are for another. DFT often gives a metal weak moments that the real one lacks, so this one's may not be real.", "No state is clearly lower than this one, of those found from eight collinear starts. The list's distances and energies, per magnetic atom, are from rougher runs with fewer k-points, on the structure relaxed from parallel spins. With the two compared states relaxed and with the full k-points, the best other state lies 3.3 meV per magnetic atom higher. One rougher run, whose opposed spins are slight within the atomic spheres, ended 0.4 meV per magnetic atom above parallel spins, and isn't counted among the other states. The atoms that count as magnetic here are 2/3 of the La."]}}